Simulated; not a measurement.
{"formula": "K3MgMn2Cl9", "space_group": "P-3m1", "property": "effective masses", "method": {"name": "r²SCAN+U+rVV10 without spin–orbit coupling or phonons, as the bare bands' conductivity masses, averaged over each edge's carriers at 300 K", "program": "The DFT code and BoltzTraP2 26.3.1"}, "notes": ["A carrier's mass is the harmonic mean over directions.", "The distance to the next band is the least at one k-point, among the states within 0.1 eV of the edge.", "The moments are held in their order, which a real crystal may have lost at 300 K. Another order, even of nearly the same energy, can halve or double a heavy mass.", "These masses can depend strongly on the U, and with the same U two codes differed by a quarter in one of our tests. Real carriers in such a crystal may hop as small polarons, which are left out.", "The remaining notes are on the crystal's structure and ground state.", "In our tests on five chlorides and bromides, the gap in r²SCAN with a U was up to 1.5 eV too narrow.", "r²SCAN+U+rVV10 can choose the wrong magnetic order, or give one to a crystal that really has none."], "caution": "Some of these results are doubtful; see the notes after them.", "structure": {"cell": {"a": 7.038, "c": 8.62}, "sites": [["K", "1a", 0, 0, 0], ["K", "2d", "1/3", "2/3", 0.3336], ["Mg", "1b", 0, 0, 0.5], ["Mn", "2d", "1/3", "2/3", 0.8319], ["Cl", "3e", 0.5, 0, 0], ["Cl", "6i", 0.1655, 0.8345, 0.6652]], "relaxed_in": "r²SCAN+U+rVV10 (U = 1.7 eV on Mn)", "starting_structure": "a calculated one from the Alexandria database"}, "values": {"electron_mass_mₑ": 4.3, "electron_masses_by_direction_mₑ": {"in the ab plane": 3.6, "along c": 6.9}, "electron_density_of_states_mass_mₑ": 2.3, "effective_density_of_conduction_states_at_300_K_per_cm3": 8.6e+19, "conduction_bottom_at": "Γ", "distance_to_the_next_conduction_band_of_its_spin_eV": 0.01, "hole_mass_mₑ": 4.9, "hole_masses_by_direction_mₑ": {"in the ab plane": 3.6, "along c": 18}, "hole_density_of_states_mass_mₑ": 11, "effective_density_of_valence_states_at_300_K_per_cm3": 9.6e+20, "valence_top_at": "A", "distance_to_the_next_valence_band_of_its_spin_eV": 0.0}, "ground_state": {"method": "r²SCAN+U+rVV10", "program": "dft", "energy_above_hull_meV_per_atom": 29, "magnetic_order": "antiferromagnetic"}, "notes_on_the_results": {"notes": ["Two bands of one spin meet at the valence top, to within 5 meV."], "on_the_method": {"known_error": "We have no test on magnets or on bands as narrow as its electrons' and holes', whose masses depend strongly on the functional and the U, and whose real carriers often hop as small polarons."}}, "run_times": {"this_property": ["r²SCAN+U+rVV10 single point with band energies, 6 runs (15 atoms, 135 k-points, spin-polarised): from 20 s (bands at 24 k-points) to 79 s (bands at 320 k-points) on 16 vCPUs, summing to 4.3 min.", "BoltzTraP2, band interpolation and Boltzmann transport (15 atoms, 18 bands, 413 irreducible k-points): 12 s on 4 vCPUs (AMD EPYC).", "Together these used 69 vCPU-minutes."]}}